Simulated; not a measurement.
{"fragment": "H2O", "formula": "H2O", "covered_by": "O*, 10 in the cell, or 9.7 a nm²", "face": "Ir(111)", "about": "Part of a network of reactions for the thermal atomic layer deposition of Ir on itself. The slab was cut from the crystal at rev-vdW-DF2's lattice (a = 3.859 Å), and is 11.1 Å thick, with its lowest 67% of atoms held. In rev-vdW-DF2's tests of this slab with Cl, CO and an adatom, a finer k-mesh than the energies' moved an energy of adsorption by up to 0.02 eV (1.0%), a wider cell (where the site was the same) by 0.05 eV (2.3%), and more held layers by 0.06 eV (2.9%), where the percentages are of those energies' mean size.", "method": "Plane-wave PAW DFT in our DFT code. rev-vdW-DF2 made the structures and vibrations, from starts that learned potentials proposed, and r²SCAN+rVV10, optB88-vdW and RPBE are single points on those structures. optB88-vdW is close kin to rev-vdW-DF2, so their agreement shows little. RPBE has no dispersion, so it binds large fragments too weakly, to the slab and to each other. A star marks what is adsorbed. Energies are electronic, with no zero-point energy unless they say so. PET-MAD ran with D3 dispersion. The slab is Ir96, with its lowest 64 atoms held, in a cell of 1.03 nm² by 27.5 Å, with a dipole correction. Its k-mesh is 2×2 shifted for structures and 3×3 shifted for energies, which are extrapolated from a Gaussian smearing of 0.2 eV. Each energy had a search for lower electronic states. rev-vdW-DF2's also tested for a magnet, and the other methods have spin only where it found one. In a bond or a structure the slab's atoms are marked (s) and the layer's (l), and z is from the slab's highest atom under the layer alone. Atoms count as bonded within 1.22 times the sum of their covalent radii plus 0.1 Å, and hollows of different stacking aren't told apart. Wavenumbers are with the slab held still, so by the reduced mass the stretch of a bond to one of its atoms is too low, by up to about half where that atom is much the lighter. The layer is held still too, so the stretch of a heavy atom's bond to one of its light atoms can be several times too low. The layer's copies are spectators, and whatever the equation names is added to them. Every structure has that same count, which stay whole on the slab but are arranged anew, and its energy is taken against the layer alone, as its own search arranged it, which needn't be the lowest way. What is added can squeeze the spectators into the rest of a small cell, which can cost more than on a wide face at this coverage. Only a metal atom that is added, bare or in a complex, may bond to spectators, and not if one of its ligands is their like. Any other bond to one counts as another species, and so as another step. Whether such a layer would form, or last at a process's temperature, isn't tested here.", "the_layer_alone_in_rev-vdW-DF2": {"copies_by_their_bonds": {"O to 3 Ir": 10}}, "known_errors": ["Against 9 binding energies of H, O and small molecules on Ru, Rh and Ir, derived from measurements, the mean absolute error was 0.33 eV (29% of the mean size) in rev-vdW-DF2, 0.49 (43%) in r²SCAN+rVV10, 0.33 (29%) in optB88-vdW and 0.29 (25%) in RPBE. In rev-vdW-DF2, all of them were too strong. RPBE's error is mostly that of NH₃ and two alkanes, which it binds too weakly or not at all. In rev-vdW-DF2, 7 differences between them of over 0.2 eV (0.61 on average) were 25% off, and 100% had the right sign. So rev-vdW-DF2 missed our pass mark (0.2 eV and 25%, with differences under 50% off and 85% right in sign). Trends between faces are barely tested. No measured case had a halogen, a precursor or a large ligand, or was on Mo or a compound.", "That check is of clean faces. Among spectators only two values were checked, water's binding among O on Ru and CO's barrier to burning among O on Rh (with 0.44 of a layer, against the measured 0.5), and the mean absolute error was 0.18 eV (20% of the mean size) in rev-vdW-DF2, 0.33 (37%) in r²SCAN+rVV10, 0.18 (21%) in optB88-vdW and 0.27 (30%) in RPBE. These are too few for a pass.", "A lower arrangement may exist. A fragment that is no step's reactant has seldom had such a start.", "Of 161 random states and tops on covered faces, a search twice as long from another seed found one lower by over 0.1 eV for 29 (18%), by 1.12 eV at most, and only a higher one for 25. It found one for 1 of the 2 that had none.", "In 14 random cases with no spin in the narrower cells, VASP's r²SCAN+rVV10 gave the saddles' heights over their two ends within 0.008 eV of this program's on average (1.0% of their mean size), and 0.04 eV at worst."], "search": "The learned potential PET-MAD relaxed 56 starts, and then 32 changes to the lowest. Some were set aside, as it bonded to a spectator (1 start). Another learned potential relaxed the lowest again. DFT relaxed 4 of the proposed structures.", "reaction": "H2O(g) → H2O*", "its_energy_eV": {"covered": {"rev-vdW-DF2": -0.32, "r²SCAN+rVV10": -0.54, "optB88-vdW": -0.33, "RPBE": 0.2, "range": "0.74 eV, 213% of their mean size (0.22 eV without RPBE)", "signs": "differ, but only by RPBE's"}, "clean": {"rev-vdW-DF2": -0.53, "r²SCAN+rVV10": -0.7, "optB88-vdW": -0.52, "RPBE": -0.08}}, "rise_from_the_clean_face_eV": {"rev-vdW-DF2": 0.21, "r²SCAN+rVV10": 0.16, "optB88-vdW": 0.2, "RPBE": 0.28, "range": "0.12 eV, 56% of their mean size (0.05 eV without RPBE)", "signs": "agree"}, "in_rev-vdW-DF2": {"bonded": "O to 1 Ir", "bonded_on_the_clean_face": "O to 1 Ir", "bonds_to_the_slab_Å": {"O1–Ir(s)": [2.27]}, "own_bonds_Å": {"O1–H2": 0.98, "O1–H3": 0.98}, "bader_charge_e": 0.14, "bader_charges_e": {"O1": -1.06, "H2": 0.6, "H3": 0.6}, "work_function_eV": {"the_layer_alone": 6.36, "with_it": 5.77}, "wavenumbers_cm-1": "114 131 244 253 622 689 1561 3513 3605", "to_the_nearest_spectators_Å": ["H3–O(l) 2.33", "H2–O(l) 2.33", "O1–O(l) 3.30"], "structure_Å": "O1 0.00 0.00 2.16; H2 0.07 -0.94 2.43; H3 0.85 0.42 2.41; Ir(s) -0.10 0.03 -0.11; O(l) 2.53 1.52 1.22; O(l) -0.01 -2.97 1.28; O(l) -2.72 1.63 1.26"}, "run_times": ["a search for a fragment's layers with the learned potential PET-MAD (114 atoms): 1,346 s on 16 vCPUs (AMD EPYC).", "anneals by molecular dynamics, and relaxations with a learned potential, and not DFT (106 atoms): 139 s on one shared H100.", "relaxations with a learned potential, and not DFT, 2 runs (106 to 109 atoms): 1 to 2 s each on one shared H100.", "rev-vdW-DF2 relaxation of a slab in our DFT code, 9 runs (106 to 109 atoms): 68 to 202 s each on 16 vCPUs (AMD EPYC, Intel Xeon).", "rev-vdW-DF2 single point on a slab in our DFT code, with a search for lower electronic states, 3 runs (106 to 109 atoms): 48 to 432 s each on 16 vCPUs (AMD EPYC).", "a search for a fragment's poses with the learned potential PET-MAD (99 atoms): 118 s on 16 vCPUs (AMD EPYC).", "a search for a fragment's poses among spectators with the learned potential PET-MAD (109 atoms): 208 s on 16 vCPUs (AMD EPYC).", "r²SCAN+rVV10 single point on a slab in our DFT code, with a search for lower electronic states, 2 runs (106 to 109 atoms): 225 to 286 s each on 16 vCPUs (AMD EPYC).", "optB88-vdW single point on a slab in our DFT code, with a search for lower electronic states, 2 runs (106 to 109 atoms): 71 to 94 s each on 16 vCPUs (AMD EPYC).", "RPBE single point on a slab in our DFT code, with a search for lower electronic states, 2 runs (106 to 109 atoms): 47 to 48 s each on 16 vCPUs (AMD EPYC).", "rev-vdW-DF2 force constants of an adsorbate by finite differences in our DFT code (109 atoms): 344 s on 16 vCPUs (AMD EPYC)."]}